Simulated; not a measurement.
{"formula": "WAl5", "space_group": "P6_322", "property": "core-level binding energy in X-ray photoemission", "of": {"line": "W 4f7/2"}, "method": {"name": "HSE06 without the valence electrons' spin–orbit coupling, with a core electron lifted to the Fermi level on one atom in a supercell of 36 atoms, and the valence electrons relaxed (ΔSCF)", "program": "dft", "known_error": "In our tests without moments, this calculation in HSE06 put 15 measured lines of elements past Ti too low by 0.4 to 2.8 eV, so only differences between one element's crystals should be set against measurements."}, "notes": ["The energies are the calculation's own, with no measured line to set their scale. In the supercell, the DFT code's search for a lower state of the electrons was off. Satellites, vibrations and surfaces are left out."], "structure": {"cell": {"a": 4.867, "c": 8.837}, "sites": [["W", "2c", "1/3", "2/3", 0.25], ["Al", "2b", 0, 0, 0.25], ["Al", "2d", "1/3", "2/3", 0.75], ["Al", "6g", 0.6625, 0, 0]], "relaxed_in": "r²SCAN", "starting_structure": "a calculated one from the Materials Project"}, "values": {"binding_energy_from_the_fermi_level_eV": 30.65, "counted_from": "the Fermi level"}, "ground_state": {"method": "r²SCAN", "program": "dft", "energy_above_hull_meV_per_atom": 0, "magnetic_order": "none"}, "notes_on_the_results": {"notes": ["The same calculation in plain r²SCAN gives 31.27 eV. Part of that difference is the core's own, and alike in all of the element's crystals."]}, "run_times": {"this_property": ["HSE06 single point (12 atoms, 192 k-points): 54 s on 16 vCPUs (AMD EPYC).", "HSE06 ΔSCF core-level binding energy from a ground state and a spin-polarised core-hole run (36 atoms, 4×4×4 k-mesh): 7.3 min on 32 vCPUs (AMD EPYC).", "r²SCAN single point (12 atoms, 192 k-points): 7 s on 4 vCPUs (AMD EPYC).", "r²SCAN ΔSCF core-level binding energy from a ground state and a spin-polarised core-hole run (36 atoms, 4×4×4 k-mesh): 33 s on 16 vCPUs (AMD EPYC).", "Together these used 4.3 vCPU-hours."]}}